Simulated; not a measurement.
{"formula": "Cu2GeS3", "space_group": "Cc", "property": "Raman spectrum", "method": {"name": "harmonic modes at Γ, from force constants, Born charges and Raman tensors by perturbation theory in r²SCAN, with Placzek's formula for a powder's areas at 532 nm and 300 K, off resonance", "program": "The DFT code, with our own scripts for the modes, their symmetries and their areas", "known_error": "In our tests on 40 insulators, half of 110 measured Raman lines were met within 1.4%, and nine in ten within 7%."}, "notes": ["Strongest means of largest area. Widths aren't calculated, and a narrow line may stand taller.", "Stability away from Γ wasn't calculated.", "The remaining notes are on the crystal's structure and ground state.", "r²SCAN puts Cu's and Ag's filled d levels too high, so such a compound's gap is typically 0.6 to 1.1 eV too narrow, and can close."], "caution": "Some of these results are doubtful; see the notes after them.", "structure": {"cell": {"a": 6.423, "b": 11.212, "c": 6.443, "beta": 109.04}, "sites": [["Cu", "4a", 0, 0.0847, 0], ["Cu", "4a", 0.0039, 0.2523, 0.4994], ["Ge", "4a", 0.0199, 0.4125, 0.0187], ["S", "4a", 0.3793, 0.0823, 0.1329], ["S", "4a", 0.3806, 0.2471, 0.626], ["S", "4a", 0.3839, 0.4155, 0.1242]], "relaxed_in": "r²SCAN", "starting_structure": "a calculated one from the Materials Project"}, "values": {"lines_allowed_by_symmetry": 33, "strongest_line_cm-1": null, "strongest_line_percent_of_area": null, "strongest_line_efficiency_1e-9_per_cm_per_sr": null, "total_efficiency_1e-9_per_cm_per_sr": null, "lines": [{"frequency_cm-1": 68, "symmetry": "A″", "area_percent_of_strongest": null, "kinetic_energy_and_motion": "Cu 69%, S 20%"}, {"frequency_cm-1": 249, "symmetry": "A′", "area_percent_of_strongest": null, "kinetic_energy_and_motion": "S 70%, Cu 20%; stretches Cu–S"}, {"frequency_cm-1": 251, "symmetry": "A″", "area_percent_of_strongest": null, "kinetic_energy_and_motion": "S 83%; stretches Cu–S"}, {"frequency_cm-1": 255, "symmetry": "A′", "area_percent_of_strongest": null, "kinetic_energy_and_motion": "S 84%; stretches Cu–S"}, {"frequency_cm-1": 270, "symmetry": "A″", "area_percent_of_strongest": null, "kinetic_energy_and_motion": "S 76%; stretches Cu–S"}, {"frequency_cm-1": 298, "symmetry": "A′", "area_percent_of_strongest": null, "kinetic_energy_and_motion": "S 82%, Ge 15%; stretches Ge–S and Cu–S"}, {"frequency_cm-1": 314, "symmetry": "A′", "area_percent_of_strongest": null, "kinetic_energy_and_motion": "S 93%"}, {"frequency_cm-1": 367, "symmetry": "A″", "area_percent_of_strongest": null, "kinetic_energy_and_motion": "S 83%, Ge 16%; stretches Ge–S"}, {"frequency_cm-1": 371, "symmetry": "A′", "area_percent_of_strongest": null, "kinetic_energy_and_motion": "S 79%, Ge 21%; stretches Ge–S"}, {"frequency_cm-1": 398, "symmetry": "A″", "area_percent_of_strongest": null, "kinetic_energy_and_motion": "S 69%, Ge 30%; stretches Ge–S"}], "other_lines_cm-1": [68, 72, 81, 92, 93, 103, 107, 113, 119, 151, 154, 161, 164, 180, 264, 282, 282, 288, 289, 296, 320, 327, 395], "optical_modes_by_where_symmetry_allows_them": {"Raman and infrared": "16A′ + 17A″"}, "mean_electronic_permittivity": 11.5}, "ground_state": {"method": "r²SCAN", "program": "dft", "energy_above_hull_meV_per_atom": 9, "magnetic_order": "none"}, "notes_on_the_results": {"notes": ["Of the 33 lines, 10 are described in full.", "In r²SCAN the least direct gap is only 0.43 eV, which is too small for us to rely on a response of third order.", "The program's own bound on the numerical error of the Raman tensors, in r²SCAN, stayed over a quarter of their largest entry on the meshes that were tried. That happens where the bands are light and the gap is narrow, and here the gap on the k-mesh is about 0.4 eV. So the lines' areas are unsettled, and nothing that rests on them counts as a value.", "By the unsettled areas, the line of largest area, at 371 cm⁻¹ and of symmetry A′, has an efficiency of 60214 × 10⁻⁹ per cm and steradian, and 29% of the area of all the transverse lines. Together, they have 207549 in the same unit.", "The Raman tensors hadn't settled with the k-points and the real-space grids. The DFT code bounds their error by 76% of the largest entry, and a strength goes as their square.", "With a least direct gap of only 0.43 eV in r²SCAN, the Raman strengths are rough, and in our test a gap of 1.2 eV gave ZnO the wrong strongest line. They grow fast as a gap narrows, so any error in the gap shows in them, and a laser of 2.33 eV that is near the real gap, or above it, gives other strengths, by resonance.", "Polar modes are given at their transverse frequencies, with only the Raman area that is scattered near those. Their longitudinal and oblique waves scatter at other frequencies, up to 408 cm⁻¹, and are left out of the lines, the total and the shares."]}, "run_times": {"this_property": ["r²SCAN DFPT Γ-point phonons, permittivity and Born charges with their ground state (12 atoms, 192 k-points, 896-point k-mesh for the field's response in a reduced basis): 17 min on 16 vCPUs (AMD EPYC).", "r²SCAN DFPT permittivity and Born charges with their ground state (12 atoms, 9×9×9 k-mesh, 3,584-point k-mesh for the field's response in a reduced basis): 38 min on 32 vCPUs (Intel Xeon).", "r²SCAN DFPT Raman tensors and χ⁽²⁾ with their ground state, 2 runs (12 atoms, 10×10×10 k-mesh for the field's response in a reduced basis): 49 min (5×5×5 k-mesh) and 98 min (4×4×4 k-mesh) on 16 vCPUs (AMD EPYC).", "Together these used 64 vCPU-hours."]}}